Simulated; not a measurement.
{"material": "amorphous SrTiO₃", "defect": "H in place of O", "method": "These results are calculated by density functional theory, in the hybrid HSE06 unless a key names another functional. The film is modelled by 6 periodic cells, with no surface, which were chosen from 8 for a low energy and a wide gap. First the learned potential PET-MAD-S 1.6 quenched them from the melt at about 60 K/ps, with springs to keep hot anions from pairing. r²SCAN then aged each by keeping whichever of over 100 local disturbances lowered it, and r²SCAN+rVV10 relaxed it to zero stress. Plain r²SCAN then relaxed its atoms once more. Each site is a random O atom of a cell. The film only relaxes about the defect, and isn't melted or annealed with it, so an impurity that was there during growth may be bonded otherwise. Our plane-wave PAW DFT code relaxed each charge at fixed volume and spin, first in r²SCAN (500 eV) from distorted starts and from the neighbouring charges' structures, and then in HSE06 (450 eV) from the best of those, at Γ. Spin–orbit coupling and zero-point motion are left out. Charged cells have Kumagai and Oba's correction, and vertical levels that of Gake et al., both in our own code, with the film's dielectric constants from perturbation theory in r²SCAN, at Γ in one to three of its cells.", "known_error": "In our tests, mostly on vacancies, H and main-group guests in oxides and nitrides, a site's thermodynamic level in HSE06 moved by 0.05 eV in VASP at the same structures (root mean square), by 0.2 in a cell four times as large, and by 0.2 with 60% more starts, which moved a mean of six sites by 0.1. Most hardly moved, and a few by 1 eV or more. Those starts moved HSE06's vertical levels by 0.4 eV, and formation energies in both HSE06 and r²SCAN by 0.2, apart from two sites in Si₃N₄. Where we compared them, HSE06's gaps of such cells lay from about 1.5 eV under measured ones (SiO₂ and AlN) to about 1 over (Nb₂O₅), so whether a level near an edge is in a real film's gap isn't settled.", "check_against_measurements": "In HSE06, eleven vertical levels in amorphous oxides were 0.9 eV from measured absorption, photoemission and detrapping energies (root mean square), which misses our bar of 0.6, though an absorption also has the attraction that these leave out. The error in a change was 1.2 eV, against 2.1 for predicting none. HSE06's thermodynamic levels in two silicate glasses failed against redox potentials in melts: under 80% of pairs were in order, and changes were worse than predicting none. A melt compensates each charge and these cells don't, and the errors follow the defect's charge, by about 1 eV for each unit.", "definitions": "A level is the Fermi level at which two relaxed charges are equal in energy, whatever barrier lies between them. A vertical level keeps the atoms of its first charge, and has no attraction between electron and hole. Each method's edges are its own highest filled and lowest empty levels of the same cell with nothing added. They can be tail states, and they and the film's own traps can lie on the miscoordinated atoms that a fast quench leaves. U is the level at which a charge gains an electron less that at which it loses one. It is given only at sites where every carrier is on or beside the defect, so its mean needn't be the difference of the mean levels. A carrier counts as spread if under about half of it lies in a sphere of 15 atoms' volume. So small a cell can't hold a shallow, hydrogen-like state. A state with no unpaired electron is spin-restricted. Each method has its own state of each charge, which is the lowest that it found, except that one with a spread carrier has to be 0.7 eV lower to count, and one with a carrier trapped elsewhere 0.5 eV. Charges that weren't tried can be lower, as the film itself can trap further carriers. A bond is any contact within 0.45 Å of the covalent radii's sum that no third atom bridges at over 80°. Formation energies have the Fermi level at the method's own valence edge, and exchange atoms with H₂ molecules and O₂ molecules. They leave out what the glass itself gained, where undoing the defect shows a gain. An atom's spin or share is that in its Voronoi cell.", "charges_tried": ["+1", "0", "−1"], "site": "4 of 6", "place_angstrom": [3.98, 2.0, 6.27], "bonds_of_the_O_that_was_there_in_r2scan": "Ti at 1.76, Sr at 2.35, Sr at 2.61, Sr at 2.71, Sr at 2.96 Å", "the_host_cells_atoms_by_number_of_bonds_in_r2scan": {"O": {"2": 1, "3": 5, "4": 33, "5": 22, "6": 2}, "Sr": {"6": 5, "7": 6, "8": 7, "9": 2, "11": 1}, "Ti": {"5": 8, "6": 13}}, "structure_before_relaxing_made_from_the_r2scan_host": {"lattice_angstrom": [[11.623, 0.086, 0.203], [0.08, 11.155, -0.234], [0.199, -0.234, 11.164]], "positions_angstrom": {"O1": [11.11, 8.14, 3.81], "O2": [3.4, 0.65, 3.55], "O3": [3.21, 3.46, 8.65], "O4": [3.97, 2.57, 1.75], "O5": [3.68, 6.94, 3.27], "O6": [11.49, 10.85, 5.06], "O7": [1.55, 6.43, 5.13], "O8": [6.95, 2.61, 6.33], "O9": [7.47, 6.14, 0.04], "O10": [7.49, 2.05, 10.64], "O11": [10.13, 10.28, 2.56], "O12": [7.24, 10.14, 2.81], "O13": [3.81, 10.5, 0.5], "O14": [6.5, 9.75, 10.36], "O15": [1.1, 6.54, 2.18], "O16": [7.29, 4.49, 8.95], "O17": [10.37, 5.46, 4.07], "O18": [10.84, 2.61, 5.48], "O19": [9.62, 5.87, 9.47], "O20": [6.92, 5.01, 4.86], "O21": [10.44, 7.16, 7.26], "O22": [8.85, 0.82, 4.83], "O23": [1.67, 3.46, 6.58], "O24": [8.97, 4.5, 6.59], "O25": [1.11, 10.82, 2.01], "O26": [4.11, 9.79, 8.97], "O27": [4.5, 1.27, 10.24], "O28": [3.69, 7.41, 7.59], "O29": [6.47, 0.23, 7.85], "O30": [5.44, 8.29, 1.17], "O31": [1.37, 2.44, 2.83], "O32": [5.07, 9.1, 5.41], "O33": [5.28, 3.84, 10.75], "O34": [1.53, -1.08, 10.09], "O35": [9.07, 6.86, 1.97], "O36": [2.56, 4.17, 11.43], "O37": [2.23, 0.94, 8.79], "O38": [6.06, 7.23, 9.67], "O39": [6.73, 4.07, 1.74], "O40": [2.04, 1.56, 0.28], "O41": [11.88, 12.34, 7.32], "O42": [1.95, 9.81, 7.21], "O43": [1.0, 7.49, 8.68], "O44": [10.41, 7.88, -0.2], "O45": [7.34, 1.69, 2.69], "O46": [6.11, 0.27, 5.12], "O47": [1.86, 9.1, 3.93], "O48": [5.12, 4.59, 7.12], "O49": [0.36, 3.55, 9.21], "O50": [10.92, 9.75, 8.68], "O51": [8.57, 8.22, 9.12], "O52": [8.54, 11.24, 0.61], "O53": [9.89, 2.08, 2.1], "O54": [6.88, 7.75, 4.09], "O55": [3.34, 7.62, 10.31], "O56": [10.95, 5.43, 1.13], "O57": [10.36, 1.29, 10.52], "O58": [9.04, 1.12, 7.44], "O59": [7.16, 6.52, 7.28], "O60": [9.22, 3.81, 11.27], "O61": [7.91, 9.56, 5.97], "O62": [3.8, 4.24, 4.76], "Sr63": [2.61, 4.55, 2.73], "Sr64": [7.93, 8.8, 0.78], "Sr65": [4.36, 5.59, 9.25], "Sr66": [5.87, 0.79, 0.88], "Sr67": [6.24, 6.29, 2.4], "Sr68": [6.28, 8.84, 7.84], "Sr69": [0.44, 8.44, 6.09], "Sr70": [8.75, 7.08, 5.44], "Sr71": [4.78, 6.62, 5.5], "Sr72": [5.73, 2.47, 8.61], "Sr73": [0.3, 2.85, 11.68], "Sr74": [4.07, -0.26, 6.91], "Sr75": [9.58, 3.28, 8.81], "Sr76": [4.07, 9.48, 2.87], "Sr77": [11.09, 10.5, 0.31], "Sr78": [11.42, 5.0, 6.3], "Sr79": [5.34, 2.36, 4.06], "Sr80": [8.9, 3.42, 4.0], "Sr81": [13.21, 1.59, 5.3], "Sr82": [8.6, 10.82, 9.1], "Sr83": [1.09, 6.52, -0.32], "Ti84": [5.09, 8.64, 10.75], "Ti85": [7.66, 6.33, 9.13], "Ti86": [6.98, 4.16, 0.04], "Ti87": [10.41, 7.78, 8.99], "Ti88": [8.44, 0.3, 2.99], "Ti89": [7.17, 4.59, 6.58], "Ti90": [0.86, 10.81, 8.22], "Ti91": [10.32, 1.08, 6.12], "Ti92": [1.6, 2.68, 8.3], "Ti93": [11.67, 9.97, 3.46], "Ti94": [2.65, 8.35, 8.69], "Ti95": [6.72, 9.48, 4.64], "Ti96": [7.35, 0.8, 6.34], "Ti97": [3.55, 3.05, 0.04], "Ti98": [3.61, 3.7, 6.47], "Ti99": [8.92, 1.93, 0.59], "Ti100": [10.75, 6.55, 2.76], "Ti101": [1.93, 7.31, 3.64], "Ti102": [9.43, 5.97, 0.23], "Ti103": [2.33, 1.12, 2.14], "Ti104": [3.28, 11.07, 10.12], "H105": [3.98, 2.0, 6.27]}}, "gap_in_hse06_ev": 4.8, "gap_in_r2scan_ev": 3.43, "levels": [{"charges": "+1/0", "above_valence_edge_in_hse06_ev": 3.7, "below_conduction_edge_in_hse06_ev": 1.1, "above_valence_edge_in_r2scan_ev": 3.14, "notes_on_hse06": ["Here the spin changes on the atoms beside the H, and hardly on the H itself."]}, {"charges": "0/−1", "above_valence_edge_in_hse06_ev": 4.08, "below_conduction_edge_in_hse06_ev": 0.72, "above_valence_edge_in_r2scan_ev": 3.39, "notes_on_hse06": ["Here a carrier lies mainly on the film's atoms beyond the defect's first neighbours at charge −1, in a trap that the film has anyway or that the defect made."]}], "vertical_levels": [{"from_charge": "+1", "to_charge": "0", "above_valence_edge_in_hse06_ev": 4.82, "below_conduction_edge_in_hse06_ev": -0.03, "notes_on_hse06": ["Here it lies within the conduction band."]}, {"from_charge": "0", "to_charge": "+1", "above_valence_edge_in_hse06_ev": 2.48, "below_conduction_edge_in_hse06_ev": 2.31}], "states_in_hse06": [{"charge": "+1", "unpaired_electrons": 0, "lowest_of_the_charges_tried_at_fermi_levels": "below 3.70 eV", "formation_energy_in_hse06_ev": 1.14, "formation_energy_in_r2scan_ev": 2.09, "correction_included_in_hse06_ev": 0.07, "bonds_of_the_added_H": "Ti at 1.75, Sr at 2.36 Å", "unpaired_electrons_tried_in_either_method": [0], "starts": {"HSE06": 1, "r²SCAN": 7}, "largest_force_ev_per_angstrom": 0.032, "relaxed_positions_of_atoms_that_moved_over_0.15_angstrom": {"O3": [3.24, 3.37, 8.52], "O39": [6.59, 4.12, 1.76], "O62": [3.76, 3.94, 4.76], "Sr63": [2.74, 4.53, 2.65], "Sr67": [6.38, 6.37, 2.43], "Sr77": [11.14, 10.66, 0.35], "Sr79": [5.45, 2.38, 3.93], "Sr81": [13.13, 1.63, 5.15]}}, {"charge": "0", "unpaired_electrons": 1, "carriers": "on or beside the defect", "lowest_of_the_charges_tried_at_fermi_levels": "above 3.70 eV and below 4.08 eV", "formation_energy_in_hse06_ev": 4.85, "formation_energy_in_r2scan_ev": 5.24, "bonds_of_the_added_H": "Ti at 1.83, Sr at 2.30, Sr at 2.50 Å", "atoms_with_most_spin": [{"atom": "Ti98", "spin": 0.81, "from_the_added_atom_angstrom": 1.8, "bonds": "O at 1.81, H at 1.83, O at 1.92, O at 2.06, O at 2.13 Å"}], "unpaired_electrons_tried_in_either_method": [1], "starts": {"HSE06": 1, "r²SCAN": 10}, "largest_force_ev_per_angstrom": 0.037, "relaxed_positions_of_atoms_that_moved_over_0.15_angstrom": {"O3": [3.28, 3.36, 8.55], "O62": [3.85, 4.05, 4.71], "H105": [3.7, 1.91, 6.16]}}, {"charge": "−1", "unpaired_electrons": 2, "carriers": "some trapped elsewhere in the film", "lowest_of_the_charges_tried_at_fermi_levels": "above 4.08 eV", "formation_energy_in_hse06_ev": 8.92, "formation_energy_in_r2scan_ev": 8.62, "correction_included_in_hse06_ev": 0.14, "bonds_of_the_added_H": "Ti at 1.83, Sr at 2.30, Sr at 2.48 Å", "atoms_with_most_spin": [{"atom": "Ti102", "spin": 0.81, "from_the_added_atom_angstrom": 8.5, "bonds": "O at 1.92, O at 1.95, O at 2.06, O at 2.07, O at 2.08, O at 2.31 Å"}, {"atom": "Ti98", "spin": 0.8, "from_the_added_atom_angstrom": 1.8, "bonds": "O at 1.81, H at 1.83, O at 1.92, O at 2.07, O at 2.12 Å"}], "other_minima": [{"uncorrected_energy_over_this_in_hse06_ev": 0.2, "unpaired_electrons": 2}, {"uncorrected_energy_over_this_in_hse06_ev": 0.84, "unpaired_electrons": 2, "carriers": "on or beside the defect"}, {"uncorrected_energy_over_this_in_hse06_ev": 0.95, "unpaired_electrons": 0}], "unpaired_electrons_tried_in_either_method": [0, 2], "starts": {"HSE06": 4, "r²SCAN": 18}, "largest_force_ev_per_angstrom": 0.022, "relaxed_positions_of_atoms_that_moved_over_0.15_angstrom": {"O3": [3.27, 3.36, 8.54], "O39": [6.56, 4.11, 1.78], "O60": [9.13, 3.74, 11.38], "O62": [3.84, 4.05, 4.71], "H105": [3.68, 1.9, 6.16]}}]}